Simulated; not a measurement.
{"formula": "BaPdBi2", "space_group": "Cmcm", "property": "orbital make-up of the electronic states", "method": {"name": "r²SCAN+rVV10, with Löwdin's projections of the states", "program": "our DFT code", "known_error": "In our tests on 61 crystals, our DFT code and VASP agreed within 0.05 eV on a centre and 1 point on a share nine times in ten, but another choice of orbitals often changes a share by 10 to 60% of itself, and typically moves a centre by 0.1 eV, or by 0.3 for an early metal's d and 0.7 for a metal's p."}, "notes": ["Our DFT code projects the states on free atoms' orbitals, made orthogonal by Löwdin's method, and our own script averages over energy, so counts and shares are approximate.", "A shell's centre is the mean energy of the middle 80% of its filled states, over all its element's atoms, and its marks are the means around their 10% and 90% points. Its count includes its share of the bonds, so a formally empty shell has one too.", "Energies are from the Fermi level, and states are counted down to −12 eV, or −17 for Ba 5p, Bi 6s and Bi 6p. A shell may have gaps between its marks, so its centre is a mean and needn't be a level. Weight in a distant band can pull a mark far out, and the centre too.", "Densities of states are of both spins, and are converged to about 5%, except beside narrow peaks and in dips. Those at the Fermi level are averaged over about 0.1 eV, so beside a steep edge they take in its tail.", "The rest of the states lies in shells that aren't named, such as most elements' outer s, or in no orbital, as between the atoms. Most metals' empty p shells aren't projected on, so their neighbours' counts and shares take in part of that weight.", "The empty d shell of Ba is projected on for the shares, and not for the counts.", "The d shell of Ba is wide enough to take in part of the neighbours' states, so its weight at the Fermi level can be too high.", "These states are calculated without spin–orbit coupling, which would split Ba 5p and Bi 6p."], "structure": {"cell": {"a": 5.007, "b": 19.07, "c": 5.115}, "sites": [["Ba", "4c", 0, 0.1072, 0.25], ["Pd", "4c", 0, 0.3127, 0.25], ["Bi", "4c", 0, 0.4552, 0.25], ["Bi", "4c", 0, 0.7483, 0.25]], "relaxed_in": "r²SCAN+rVV10", "starting_structure": "a calculated one from the Alexandria database"}, "values": {"filled_shells": {"Ba 5p": {"electrons_per_atom": 6.0, "centre_eV": -14.08, "lower_mark_eV": -14.2, "upper_mark_eV": -13.6}, "Pd 4d": {"electrons_per_atom": 9.4, "centre_eV": -3.18, "lower_mark_eV": -4.3, "upper_mark_eV": -1.7}, "Bi 6s": {"electrons_per_atom": 1.8, "centre_eV": -11.09, "lower_mark_eV": -12.3, "upper_mark_eV": -6.5}, "Bi 6p": {"electrons_per_atom": 3.7, "centre_eV": -2.72, "lower_mark_eV": -5.5, "upper_mark_eV": -0.7}}, "states_at_the_fermi_level_per_eV_per_atom": 0.32, "mean_states_per_eV_per_atom_in_ranges_from_the_fermi_level": {"−1.5 to 0 eV": 0.55, "−0.3 to 0 eV": 0.35, "0 to 0.3 eV": 0.38, "0 to 1.5 eV": 0.43}, "shares_at_the_fermi_level_percent": {"Bi 6p": 56, "Ba 5d": 20, "Pd 4d": 15, "Bi 6s": 4, "the rest": 5}, "states_at_the_fermi_level_per_eV_per_atom_of_its_element": {"Ba 5d": 0.26, "Pd 4d": 0.19, "Bi 6s": 0.025, "Bi 6p": 0.36}}, "ground_state": {"method": "r²SCAN+rVV10", "program": "our DFT code", "energy_above_hull_meV_per_atom": 0, "magnetic_order": "none"}, "notes_on_the_results": {"notes": ["Within 1.5 eV of the Fermi level the density of states, per eV and atom and averaged over about 0.1 eV, is highest (0.88) at −1.40 eV. Within 1.5 eV of the Fermi level it is lowest (0.30) at −0.05 eV."]}, "run_times": {"this_property": ["Our DFT code, r²SCAN+rVV10 single point with density of states, 2 runs (8 atoms, 448 k-points, 2,548-point k-mesh for the density of states): 38 to 41 s each on 16 vCPUs (AMD EPYC).", "Of these, the runs added for the analysis of the shells (methods run: r²SCAN+rVV10) used 11 vCPU-minutes.", "Of these, the runs added for the analysis of the Fermi level (methods run: r²SCAN+rVV10) used 10 vCPU-minutes.", "A calculation may also rest on runs that weren't added for it."]}}